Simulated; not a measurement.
{"formula": "GeI2", "space_group": "P-3m1", "property": "the gap in a hybrid made for molecules, with unscreened exchange at long range", "method": {"name": "a long-range corrected hybrid, starting from the crystal as relaxed in r²SCAN+rVV10", "program": "dft", "settings": {"hybrid": "CAM-B3LYP"}, "run_in": "CAM-B3LYP", "as_run": ["The DFT code calculated the crystal as relaxed in r²SCAN+rVV10, with no atom moved, in CAM-B3LYP, which has 19% exact exchange at short range and 65% at long range, with parameters fitted to molecules."], "in_general": "CAM-B3LYP (Yanai et al., 2004) and LC-ωPBE (Vydrov and Scuseria, 2006) lack a crystal's screening. Spin–orbit coupling and zero-point motion are left out. Allowing for those, in our tests CAM-B3LYP's gaps were 1 to 3 eV too wide in semiconductors and main-group oxides, and LC-ωPBE's 4 to 5, reaching 5 and 7 with partly filled d shells. CAM-B3LYP was within about 1 eV in alkali halides and alkaline-earth fluorides. The DFT code gives the levels and the moments. Our own scripts find the band edges, taking levels between the k-mesh's points from a like hybrid of shorter range.", "caveats": ["Spin–orbit coupling, which is left out, may narrow this gap. In our tests on 207 iodides, pooled over methods from PBE and r²SCAN to hybrids and G₀W₀, it took 0.2 eV off the gap in the median, and up to 0.5."]}, "notes": ["The DFT code calculated the crystal as relaxed in r²SCAN+rVV10, with no atom moved, in CAM-B3LYP, which has 19% exact exchange at short range and 65% at long range, with parameters fitted to molecules."], "values": {"band_gap_by_CAM-B3LYP_in_eV": 5.14}, "structure": {"cell": {"a": 4.223, "c": 6.895}, "sites": [["Ge", "1a", 0, 0, 0], ["I", "2d", "1/3", "2/3", 0.2534]], "relaxed_in": "r²SCAN+rVV10", "starting_structure": "a calculated one from the Materials Cloud three-dimensional crystals database, as copied in the data set Massive Atomic Diversity"}, "notes_on_the_results": {"notes": ["Band gap (CAM-B3LYP): 5.14 eV, indirect, from a point near k = (0.15, 0, 0.34) to A. The least direct gap is 5.15 eV, at A. Spin–orbit coupling, which is left out, may narrow this gap. In our tests on 207 iodides, pooled over methods from PBE and r²SCAN to hybrids and G₀W₀, it took 0.2 eV off the gap in the median, and up to 0.5. r²SCAN+rVV10's own gap is 2.19 eV, from a point near k = (0.1, 0, 0.42) to A, and its least direct gap is 2.21 eV. Here k is in the reciprocal axes of the conventional cell."]}, "run_times": {"this_calculation": ["CAM-B3LYP single point (3 atoms, 144 k-points): 14 s on 16 vCPUs (AMD EPYC).", "The DFT code, double-range-separated hybrid single point with band energies (3 atoms, 144 k-points, bands at 3 k-points): 15 s on 16 vCPUs (AMD EPYC).", "Together these used 7.7 vCPU-minutes."]}}